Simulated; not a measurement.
{"formula": "Ag2O3", "space_group": "Fdd2", "property": "second-order optical susceptibility", "method": {"name": "r²SCAN perturbation theory to third order, for the electrons at low frequency with the ions held", "program": "The DFT code, with our own scripts for the figures over directions", "known_error": "In our tests on CdTe, ZnGeP₂, GaAs and ZnO, whose gaps in r²SCAN are under 1.5 eV, the largest entries were 1.2, 1.2, 1.35 and 3.2 times those measured with infrared light (ZnO's by Zu et al., arXiv:2304.14532), and a smaller entry was far rougher."}, "notes": ["The response has local fields but no excitons, and keeps r²SCAN's own gap, which is about 0.9 eV on its k-mesh, though a mesh can miss the band edges.", "d is half of χ⁽²⁾, in Voigt's notation with x, y and z along a, b and c. Symmetry, and Kleinman's at low frequency, gives the entries that aren't listed, and all change sign in the inverted crystal.", "A powder's d is Kurtz and Perry's root mean square over orientations, which ignores phase matching. The largest d is a size, without its sign.", "The remaining notes are on the crystal's structure and ground state.", "In our tests on oxides and fluorides of Cu or Ag that is beyond divalent, the gap in r²SCAN was typically 45 to 65% narrower than HSE06's, which may itself be too wide."], "structure": {"cell": {"a": 10.497, "b": 12.904, "c": 3.694}, "sites": [["Ag", "16b", 0.1175, 0.2035, 0], ["O", "8a", 0, 0, 0.0864], ["O", "16b", 0.0173, 0.3323, 0.1198]], "relaxed_in": "r²SCAN", "starting_structure": "a measured one from the Crystallography Open Database"}, "values": {"powder_d_pm_per_V": 71.6, "largest_d_with_pump_and_harmonic_polarised_alike_pm_per_V": 120, "light_polarised_for_that_d": "at θ = 41° from z and φ = 0° from x", "d_pm_per_V": {"d33": 98.7, "d31": 79.3, "d32": -36.7}, "refractive_indices_for_light_polarised": {"along a": 3.682, "along b": 3.481, "along c": 2.903}, "miller_ratio_pm_per_V": 0.064}, "ground_state": {"method": "r²SCAN", "program": "dft", "energy_above_hull_meV_per_atom": 86, "magnetic_order": "none"}, "notes_on_the_results": {"notes": ["Miller's ratio is the powder's d over the cube of the mean linear susceptibility. The run bounds its own numerical error at 0.89 pm/V in an entry of d."]}, "run_times": {"this_property": ["r²SCAN DFPT Raman tensors and χ⁽²⁾ with their ground state (10 atoms, 81 k-points, 576-point k-mesh for the field's response in a reduced basis): 29 min on 16 vCPUs (AMD EPYC)."]}}